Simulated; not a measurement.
{"formula": "FePt5", "space_group": "Cmmm", "property": "magnetic ground state among collinear orders", "method": {"name": "r²SCAN", "program": "dft", "known_error": "On metals of V to Ni other than oxides and halides in our tests, it told rightly whether a magnet has a net moment or is an antiferromagnet in 82 of 96, made strong magnets' net moments 14% too large on average, and gave moments to 13 of 22 that have no magnetic order. Its competing phases and elements may have used one too. Put on one zero, their energies agreed within 0.13 meV per atom in nine of ten, but about one magnetic run in fifty ended in another state."}, "notes": ["The moments are spins alone, and a site's is that within a sphere whose radius is about 0.4 of its atom's shortest bond.", "A label such as Pt1 counts that element's sites, in the structure's order.", "The values with spin–orbit coupling rest on a further run, with no atom moved and the spins started along c. All the others leave it out.", "Moments that are too large can reverse the polarisation's sign, as they do in iron.", "In our tests r²SCAN made most magnetic metals' net moments too large, a few by over half. A weak moment can be several times too large, and even a large one may not be real."], "caution": "Some of these results are doubtful; see the notes after them.", "values": {"magnetic_order": "ferromagnetic", "kind_of_order_is_decided_in_this_method": true, "net_moment_μB_per_formula_unit": 5.24, "magnetisation_T": 0.68, "site_moments_μB": {"Fe": 3.56, "Pt1": 0.43, "Pt2": 0.35, "Pt3": 0.36}, "spin_polarisation_at_fermi_level_percent": -13, "with_spin_orbit": {"sizes_of_spin_moments_μB": {"Fe": 3.54, "Pt": 0.33}, "net_spin_moment_μB_per_formula_unit": 5.07}, "without_it_on_the_same_k_points": {"sizes_of_spin_moments_μB": {"Fe": 3.57, "Pt": 0.41}, "net_spin_moment_μB_per_formula_unit": 5.44}, "list_of_orders": [{"order": "parallel spins", "energy_meV_per_magnetic_atom": 0}, {"order": "spins opposed in none of the Fe–Fe pairs at 3.89 Å, none at 3.94 Å and half at 6.15 Å", "energy_meV_per_magnetic_atom": 14.2}, {"order": "spins opposed in none of the Fe–Fe pairs at 3.89 Å, all at 3.94 Å and all at 6.15 Å", "energy_meV_per_magnetic_atom": 26}, {"order": "spins opposed in none of the Fe–Fe pairs at 3.89 Å, none at 3.94 Å and all at 6.15 Å", "energy_meV_per_magnetic_atom": 27}, {"order": "spins opposed in all of the Fe–Fe pairs at 3.89 Å, none at 3.94 Å and half at 6.15 Å", "energy_meV_per_magnetic_atom": 54}]}, "structure": {"cell": {"a": 3.888, "b": 11.696, "c": 3.931}, "sites": [["Fe", "2a", 0, 0, 0], ["Pt", "2c", 0.5, 0, 0.5], ["Pt", "4i", 0, 0.3404, 0], ["Pt", "4j", 0, 0.1646, 0.5]], "relaxed_in": "r²SCAN", "starting_structure": "a calculated one from the Open Quantum Materials Database"}, "ground_state": {"method": "r²SCAN", "program": "dft", "energy_above_hull_meV_per_atom": 0}, "notes_on_the_results": {"notes": ["By their coarse meshes of k-points, the list's energies can be several meV off.", "The polarisation is averaged over about 0.1 eV, and is negative since it favours the minority spin.", "This is the lowest state found from nine collinear starts. The list's distances and energies, per Fe, are from rougher runs with fewer k-points, on the structure relaxed from parallel spins. With the two compared states relaxed and with the full k-points, the best other state of short period lies 22 meV per Fe higher. An order that turns over less often, as with two layers up and two down, lies closer to parallel spins, at +16.3 meV per Fe with the full k-points, but isn't counted as the best other state. The list leaves out further states, from +61 up."]}}